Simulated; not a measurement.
{"formula": "CsH2PO3", "space_group": "P2_1/c", "property": "phonon spectrum", "method": {"name": "harmonic phonons by finite displacements in r²SCAN", "program": "The DFT code for the forces and phonopy 4.13 for the interpolation, with our own scripts for the force constants and sums", "known_error": "In our tests of r²SCAN on insulators without moments, the highest optical frequency at Γ, without any longitudinal shift, was typically 1.3% from the measured one (91 crystals) and the entropy at 298 K 1.2% (62), with nine in ten within about 6 and 4%, but one soft polar mode was 30% too low."}, "notes": ["The force constants are from frozen waves at 8 distinct wavevectors, on a superlattice that is at least 15 Å across.", "The LO–TO splitting is from Born charges and ε∞ found by perturbation theory with r²SCAN.", "The optical frequencies at Γ are without the shift of the longitudinal modes.", "The sums over the modes are given whether or not the crystal survives to each temperature, and leave out anharmonicity and thermal expansion.", "An instability between the calculated wavevectors could be missed, as could a weak one to a uniform strain.", "The Debye temperature is that of a Debye spectrum with the same mean frequency, and can lie far from the usual one, which rests on the sound waves.", "The dispersion's lines are in the reciprocal axes of the conventional cell, and run from Γ up to the wave that doubles the primitive cell. A point with * is interpolated, which is least sure for the lowest branches, and can make a real mode imaginary. At ζ = 0 the longitudinal modes have their shift for that direction. Only the lowest and the highest modes are listed, and … stands for the rest.", "Wavevectors q are in the reciprocal axes of the conventional cell.", "The remaining notes are on the crystal's structure and ground state.", "The gap in r²SCAN is typically 20 to 30% too narrow, by our tests."], "values": {"has_imaginary_modes": false, "highest_frequency_cm-1": 3068, "optical_frequencies_at_gamma_cm-1": [33, 33, 34, 36, 38, 38, 38, 41, 42, 42, 44, 45, 51, 51, 52, 52, 56, 63, 63, 64, 65, 66, 69, 70, 70, 78, 79, 81, 83, 86, 87, 88, 91, 94, 94, 96, 97, 98, 99, 99, 101, 102, 104, 105, 106, 106, 106, 108, 111, 115, 120, 121, 122, 125, 129, 130, 133, 135, 135, 141, 143, 163, 171, 171, 180, 214, 216, 234, 238, 426, 428, 429, 429, 430, 430, 431, 433, 437, 440, 440, 442, 450, 450, 451, 451, 529, 530, 536, 537, 542, 543, 550, 551, 871, 873, 876, 877, 879, 881, 882, 882, 886, 889, 896, 898, 911, 911, 913, 915, 995, 997, 1005, 1008, 1008, 1009, 1011, 1013, 1027, 1027, 1027, 1028, 1032, 1033, 1033, 1034, 1056, 1056, 1070, 1076, 1079, 1085, 1100, 1105, 1174, 1174, 1175, 1177, 1184, 1184, 1185, 1192, 1214, 1216, 1218, 1231, 1234, 1235, 1244, 1257, 2389, 2390, 2394, 2395, 2399, 2399, 2400, 2400, 2965, 2966, 2989, 2998, 3039, 3045, 3046, 3056], "highest_longitudinal_frequency_at_gamma_cm-1": 3068, "frequencies_at_zone_boundary_cm-1": {"q = (0, 1/2, 0)": [20, 20, 31, 31, 36, 36, 38, 38, 39, 39, 42, 42, 43, 43, 49, 49, 52, 52, 54, 54, 57, 57, 60, 60, 69, 69, 70, 70, 76, 76, 85, 85, 87, 87, 89, 89, 92, 92, 95, 95, 98, 98, 102, 102, 104, 104, 105, 105, 108, 108, 109, 109, 118, 118, 126, 126, 126, 126, 133, 133, 137, 137, 143, 143, 170, 170, 175, 175, 215, 215, 236, 236, 427, 427, 429, 429, 431, 431, 432, 432, 440, 440, 441, 441, 450, 450, 451, 451, 536, 536, 539, 539, 543, 543, 554, 554, 874, 874, 878, 878, 880, 880, 884, 884, 894, 894, 896, 896, 913, 913, 915, 915, 996, 996, 1007, 1007, 1010, 1010, 1012, 1012, 1027, 1027, 1027, 1027, 1033, 1033, 1033, 1033, 1056, 1056, 1074, 1074, 1083, 1083, 1101, 1101, 1174, 1174, 1176, 1176, 1185, 1185, 1190, 1190, 1218, 1218, 1221, 1221, 1239, 1239, 1243, 1243, 2392, 2392, 2395, 2395, 2399, 2399, 2401, 2401, 2966, 2966, 2998, 2998, 3039, 3039, 3053, 3053], "q = (0, 0, 1/2)": [20, 20, 24, 24, 34, 34, 37, 37, 41, 41, 43, 43, 45, 45, 48, 48, 52, 52, 56, 56, 58, 58, 61, 61, 67, 67, 70, 70, 80, 80, 82, 82, 86, 86, 91, 91, 93, 93, 95, 95, 99, 99, 102, 102, 103, 103, 106, 106, 108, 108, 110, 110, 116, 116, 124, 124, 129, 129, 132, 132, 134, 134, 144, 144, 168, 168, 180, 180, 224, 224, 228, 228, 428, 428, 429, 429, 431, 431, 433, 433, 436, 436, 441, 441, 450, 450, 451, 451, 530, 530, 536, 536, 543, 543, 550, 550, 873, 873, 874, 874, 880, 880, 882, 882, 889, 889, 896, 896, 911, 911, 914, 914, 999, 999, 1004, 1004, 1010, 1010, 1012, 1012, 1027, 1027, 1027, 1027, 1033, 1033, 1034, 1034, 1060, 1060, 1066, 1066, 1092, 1092, 1099, 1099, 1174, 1174, 1180, 1180, 1184, 1184, 1192, 1192, 1216, 1216, 1229, 1229, 1234, 1234, 1269, 1269, 2390, 2390, 2395, 2395, 2399, 2399, 2400, 2400, 2974, 2974, 3006, 3006, 3047, 3047, 3050, 3050], "q = (0, 1/2, 1/2)": [22, 22, 26, 26, 27, 27, 30, 30, 41, 41, 45, 45, 47, 47, 50, 50, 56, 56, 56, 56, 57, 57, 61, 61, 70, 70, 70, 70, 77, 77, 85, 85, 87, 87, 88, 88, 92, 92, 95, 95, 99, 99, 99, 99, 104, 104, 106, 106, 107, 107, 108, 108, 118, 118, 125, 125, 126, 126, 133, 133, 137, 137, 143, 143, 171, 171, 176, 176, 225, 225, 227, 227, 429, 429, 429, 429, 430, 430, 432, 432, 440, 440, 440, 440, 451, 451, 451, 451, 537, 537, 539, 539, 546, 546, 547, 547, 874, 874, 878, 878, 882, 882, 882, 882, 893, 893, 895, 895, 913, 913, 914, 914, 1000, 1000, 1002, 1002, 1011, 1011, 1011, 1011, 1027, 1027, 1027, 1027, 1033, 1033, 1033, 1033, 1061, 1061, 1063, 1063, 1094, 1094, 1095, 1095, 1174, 1174, 1178, 1178, 1187, 1187, 1189, 1189, 1218, 1218, 1223, 1223, 1241, 1241, 1242, 1242, 2393, 2393, 2393, 2393, 2399, 2399, 2400, 2400, 2976, 2976, 2989, 2989, 3047, 3047, 3048, 3048], "q = (1/2, 0, 0)": [23, 27, 28, 30, 38, 38, 41, 41, 44, 45, 46, 46, 49, 50, 52, 52, 55, 55, 58, 59, 62, 63, 64, 65, 66, 69, 69, 74, 74, 77, 81, 84, 85, 86, 87, 91, 92, 92, 93, 97, 97, 99, 100, 102, 102, 103, 104, 104, 106, 107, 110, 115, 116, 117, 119, 121, 127, 129, 129, 130, 137, 139, 141, 141, 169, 170, 172, 185, 211, 221, 233, 239, 427, 429, 430, 430, 430, 431, 433, 435, 435, 438, 440, 441, 451, 451, 452, 453, 529, 532, 538, 540, 540, 545, 550, 553, 870, 873, 876, 878, 879, 883, 884, 888, 890, 891, 893, 894, 910, 911, 918, 920, 996, 998, 1006, 1007, 1010, 1011, 1013, 1013, 1027, 1027, 1027, 1027, 1032, 1032, 1033, 1033, 1056, 1060, 1071, 1080, 1097, 1102, 1102, 1107, 1173, 1174, 1177, 1177, 1183, 1185, 1186, 1194, 1211, 1216, 1220, 1229, 1231, 1234, 1234, 1269, 2389, 2390, 2395, 2395, 2400, 2400, 2400, 2401, 2965, 2966, 2992, 2996, 3045, 3047, 3050, 3062], "q = (1/2, 0, 1/2)": [28, 28, 31, 31, 38, 38, 43, 43, 47, 47, 49, 49, 50, 50, 52, 52, 55, 55, 56, 56, 58, 58, 60, 60, 68, 68, 71, 71, 76, 76, 82, 82, 86, 86, 88, 88, 94, 94, 96, 96, 98, 98, 102, 102, 104, 104, 104, 104, 105, 105, 112, 112, 117, 117, 120, 120, 126, 126, 131, 131, 137, 137, 140, 140, 168, 168, 177, 177, 223, 223, 232, 232, 427, 427, 429, 429, 432, 432, 432, 432, 439, 439, 441, 441, 451, 451, 452, 452, 530, 530, 539, 539, 543, 543, 552, 552, 873, 873, 875, 875, 882, 882, 886, 886, 891, 891, 894, 894, 912, 912, 919, 919, 1000, 1000, 1005, 1005, 1010, 1010, 1013, 1013, 1027, 1027, 1027, 1027, 1032, 1032, 1033, 1033, 1061, 1061, 1075, 1075, 1092, 1092, 1103, 1103, 1174, 1174, 1176, 1176, 1184, 1184, 1192, 1192, 1214, 1214, 1227, 1227, 1232, 1232, 1254, 1254, 2390, 2390, 2395, 2395, 2400, 2400, 2400, 2400, 2976, 2976, 2980, 2980, 3039, 3039, 3062, 3062], "q = (1/2, 1/2, 1/2)": [32, 32, 34, 34, 40, 40, 40, 40, 45, 45, 46, 46, 48, 48, 51, 51, 58, 58, 59, 59, 60, 60, 63, 63, 69, 69, 70, 70, 77, 77, 80, 80, 86, 86, 88, 88, 93, 93, 93, 93, 99, 99, 100, 100, 102, 102, 105, 105, 107, 107, 108, 108, 117, 117, 120, 120, 129, 129, 132, 132, 139, 139, 139, 139, 170, 170, 171, 171, 227, 227, 229, 229, 427, 427, 430, 430, 431, 431, 432, 432, 440, 440, 441, 441, 451, 451, 452, 452, 535, 535, 541, 541, 546, 546, 547, 547, 875, 875, 878, 878, 880, 880, 884, 884, 893, 893, 895, 895, 911, 911, 919, 919, 1002, 1002, 1003, 1003, 1011, 1011, 1012, 1012, 1027, 1027, 1028, 1028, 1033, 1033, 1033, 1033, 1064, 1064, 1068, 1068, 1096, 1096, 1098, 1098, 1175, 1175, 1175, 1175, 1187, 1187, 1187, 1187, 1215, 1215, 1226, 1226, 1240, 1240, 1242, 1242, 2392, 2392, 2394, 2394, 2399, 2399, 2402, 2402, 2976, 2976, 2978, 2978, 3048, 3048, 3050, 3050], "q = (1/2, 1/2, 0)": [32, 32, 37, 37, 40, 40, 41, 41, 42, 42, 49, 49, 51, 51, 51, 51, 54, 54, 56, 56, 58, 58, 62, 62, 69, 69, 71, 71, 76, 76, 83, 83, 85, 85, 88, 88, 92, 92, 94, 94, 97, 97, 100, 100, 102, 102, 106, 106, 107, 107, 108, 108, 119, 119, 120, 120, 129, 129, 133, 133, 137, 137, 140, 140, 168, 168, 176, 176, 216, 216, 237, 237, 428, 428, 430, 430, 431, 431, 433, 433, 439, 439, 440, 440, 451, 451, 452, 452, 536, 536, 541, 541, 545, 545, 548, 548, 874, 874, 877, 877, 881, 881, 885, 885, 890, 890, 896, 896, 910, 910, 919, 919, 997, 997, 1008, 1008, 1009, 1009, 1013, 1013, 1027, 1027, 1028, 1028, 1033, 1033, 1033, 1033, 1058, 1058, 1078, 1078, 1090, 1090, 1102, 1102, 1173, 1173, 1178, 1178, 1183, 1183, 1190, 1190, 1214, 1214, 1224, 1224, 1235, 1235, 1248, 1248, 2392, 2392, 2393, 2393, 2400, 2400, 2402, 2402, 2966, 2966, 2994, 2994, 3038, 3038, 3055, 3055]}, "dispersion_cm-1": {"(ζ, 0, 0)": {"ζ = 0": [0, 0, 0, 33, 33, 34, 36, 38, 38, 38, 41, 42, 42, 44, 45, 51, 51, 51, "…", 3010, 3039, 3045, 3056, 3056], "ζ = 1/4*": [12, 17, 30, 30, 35, 37, 39, 40, 40, 42, 43, 44, 46, 47, 48, "…", 3007, 3040, 3051, 3054, 3058], "ζ = 1/2": [23, 27, 28, 31, 38, 38, 41, 41, 44, 45, 45, 46, 49, 50, 52, 52, "…", 2996, 3045, 3047, 3050, 3062]}, "(0, ζ, 0)": {"ζ = 0": [0, 0, 0, 33, 33, 34, 36, 38, 38, 38, 41, 42, 42, 44, 45, 51, 51, 52, "…", 3006, 3045, 3046, 3047, 3056], "ζ = 1/4*": [10, 17, 20, 30, 35, 36, 38, 38, 39, 39, 41, 41, 43, 44, 46, 50, "…", 2992, 3004, 3042, 3042, 3049, 3057], "ζ = 1/2": [20, 20, 31, 31, 36, 36, 38, 38, 39, 39, 42, 42, 43, 43, 49, 49, 52, 52, 54, 54, 57, 57, 60, 60, 69, 69, 70, 70, 76, 76, "…", 2401, 2401, 2966, 2966, 2998, 2998, 3039, 3039, 3053, 3053]}, "(0, 0, ζ)": {"ζ = 0": [0, 0, 0, 33, 33, 34, 36, 38, 38, 38, 41, 42, 42, 44, 45, 51, 51, 52, "…", 3008, 3039, 3045, 3053, 3056], "ζ = 1/4*": [11, 12, 21, 29, 32, 34, 35, 36, 40, 40, 41, 42, 43, 48, 48, 50, "…", 3008, 3042, 3046, 3051, 3054], "ζ = 1/2": [20, 20, 24, 24, 34, 34, 37, 37, 41, 41, 43, 43, 45, 45, 48, 48, 52, 52, 56, 56, 58, 58, 61, 61, 67, 67, 70, 70, 80, 80, "…", 2400, 2400, 2974, 2974, 3006, 3006, 3047, 3047, 3050, 3050]}}, "density_of_states": {"bin_width_cm-1": 200, "percent_of_modes": [40, 2, 14, 0, 10, 18, 5, 0, 0, 0, 0, 4, 1, 0, 2, 3]}, "mean_frequency_cm-1": 714, "mean_frequency_by_element_cm-1": {"Cs": 58, "H": 1518, "P": 562, "O": 447}, "debye_temperature_of_the_mean_frequency_K": 1370, "widest_gap_cm-1": 1112, "branch_groups": [{"branches": 64, "range_cm-1": [0, 148], "kinetic_energy_percent": {"O": 47, "Cs": 37, "P": 13}}, {"branches": 4, "range_cm-1": [163, 187], "kinetic_energy_percent": {"O": 84, "P": 10}}, {"branches": 4, "range_cm-1": [211, 239], "kinetic_energy_percent": {"O": 69, "P": 26}}, {"branches": 12, "range_cm-1": [426, 442], "kinetic_energy_percent": {"O": 83, "P": 12}}, {"branches": 4, "range_cm-1": [450, 455], "kinetic_energy_percent": {"O": 80, "P": 13}}, {"branches": 8, "range_cm-1": [529, 555], "kinetic_energy_percent": {"O": 54, "P": 44}}, {"branches": 12, "range_cm-1": [870, 898], "kinetic_energy_percent": {"O": 47, "H": 36, "P": 17}}, {"branches": 4, "range_cm-1": [910, 920], "kinetic_energy_percent": {"H": 93}}, {"branches": 8, "range_cm-1": [995, 1014], "kinetic_energy_percent": {"H": 90}}, {"branches": 8, "range_cm-1": [1027, 1034], "kinetic_energy_percent": {"H": 89}}, {"branches": 8, "range_cm-1": [1055, 1108], "kinetic_energy_percent": {"O": 68, "P": 23}}, {"branches": 8, "range_cm-1": [1173, 1196], "kinetic_energy_percent": {"H": 53, "O": 30, "P": 17}}, {"branches": 8, "range_cm-1": [1211, 1277], "kinetic_energy_percent": {"H": 38, "O": 31, "P": 31}}, {"branches": 8, "range_cm-1": [2389, 2402], "kinetic_energy_percent": {"H": 97}}, {"branches": 4, "range_cm-1": [2964, 3024], "kinetic_energy_percent": {"H": 93}}, {"branches": 4, "range_cm-1": [3034, 3068], "kinetic_energy_percent": {"H": 93}}], "zero_point_energy_meV_per_atom": 132.8, "vibrational_free_energy_meV_per_atom": {"50 K": 132, "100 K": 128, "200 K": 114, "298 K": 94, "600 K": 4, "1000 K": -160}, "vibrational_entropy_J_per_K_mol_atoms": {"50 K": 4.5, "100 K": 9.9, "200 K": 17.2, "298 K": 22.4, "600 K": 34.1, "1000 K": 44.5}, "isochoric_heat_capacity_J_per_K_mol_atoms": {"50 K": 6.2, "100 K": 9.2, "200 K": 12.0, "298 K": 14.3, "600 K": 19.1, "1000 K": 21.8}, "isochoric_specific_heat_at_298_K_J_per_g_K": 0.467, "mean_on_site_force_constant_N_per_m": {"Cs": 33, "H": 180, "P": 991, "O": 375}, "rms_displacement_along_one_axis_at_298_K_Å": {"Cs": 0.172, "H": 0.23, "P": 0.16, "O": 0.196}, "rms_displacement_along_one_axis_at_0_K_Å": {"Cs": 0.051, "H": 0.138, "P": 0.058, "O": 0.081}, "rms_displacement_by_axis_at_298_K_Å": {"Cs": {"a": 0.17, "b": 0.183, "c": 0.159}, "H": {"a": 0.224, "b": 0.234, "c": 0.234}, "P": {"a": 0.156, "b": 0.174, "c": 0.152}, "O": {"a": 0.196, "b": 0.223, "c": 0.168}}}, "structure": {"cell": {"a": 7.912, "b": 8.973, "c": 13.203, "beta": 104.82}, "sites": [["Cs", "4e", 0.0594, 0.0176, 0.2307], ["Cs", "4e", 0.401, 0.2468, 0.4878], ["H", "4e", 0.1918, 0.5938, 0.0219], ["H", "4e", 0.2305, 0.148, 0.6839], ["H", "4e", 0.2659, 0.6033, 0.5562], ["H", "4e", 0.3703, 0.6272, 0.2473], ["P", "4e", 0.0718, 0.7131, 0.0067], ["P", "4e", 0.4659, 0.0065, 0.7515], ["O", "4e", 0.0048, 0.7297, 0.1023], ["O", "4e", 0.0587, 0.1905, 0.5973], ["O", "4e", 0.1874, 0.6469, 0.491], ["O", "4e", 0.323, 0.1325, 0.7506], ["O", "4e", 0.4078, 0.5143, 0.6416], ["O", "4e", 0.4623, 0.5148, 0.8428]], "relaxed_in": "r²SCAN", "starting_structure": "a measured one from the Crystallography Open Database"}, "ground_state": {"method": "r²SCAN", "program": "dft", "energy_above_hull_meV_per_atom": 8, "magnetic_order": "none"}, "notes_on_the_results": {"notes": ["The zone's boundary is listed only where a wave doubles the cell. The softest mode there has 65% of its kinetic energy on Cs, 21% on O and 13% on P, and moves the atoms mostly along a."]}, "run_times": {"this_property": ["r²SCAN single point, 382 runs: from 12 s (56 atoms, 16 k-points) to 99 s (112 atoms, 8 k-points) on 16 vCPUs, summing to 3.8 h.", "r²SCAN DFPT permittivity and Born charges with their ground state (56 atoms, 12 k-points, further k-points of its own for the field's response): 31 s on 16 vCPUs (AMD EPYC).", "phonopy, phonon spectrum and thermal properties from given force constants (56 atoms): 24 s on 4 vCPUs (AMD EPYC).", "phonopy, phonon density of states from given force constants (56 atoms): 7 s on 4 vCPUs (AMD EPYC).", "phonopy, phonon dispersion from given force constants (56 atoms): 4 s on 4 vCPUs (AMD EPYC).", "Together these used 61 vCPU-hours."]}}